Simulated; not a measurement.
{"formula": "NpSn2F8", "space_group": "C2/m", "property": "electric field gradients and quadrupole couplings", "method": {"name": "r²SCAN+rVV10", "program": "dft", "known_error": "In our tests on 74 crystals, none a known magnet or with a U, 83 quadrupole couplings lay typically 10% from the measured ones, but small ones can be far off, and in four salts with nearly degenerate d orbitals Fe's Mössbauer splittings were mostly 1.6 to 3 times too large."}, "notes": ["The gradients are for atoms at rest. Vzz is the tensor's principal value of largest size. A site's number counts its element's sites in the structure's order.", "Spin–orbit coupling is left out, which can move the gradients at and beside Np and Sn. In our tests it moved some heavy elements' by next to nothing, and Bi's in Bi₂Se₃ by over half.", "The gradients are those of the magnetic state, whose order, uneven filling of the orbitals or slight distortion can give a site a gradient or an asymmetry that the structure's symmetry forbids. Where it makes a site's atoms differ, the largest is given.", "The remaining notes are on the crystal's structure and ground state.", "A partly filled 5f shell has several states in r²SCAN, and a calculation can end in one that is up to 0.1 eV per atom above the lowest, with another gap and another ranking of the magnetic orders.", "The ground state's moments on neptunium are the spins alone, without the orbital moments that spin–orbit coupling brings. The real moments on neptunium, and their order, may be quite different, or they may vanish.", "r²SCAN puts the filled 5f levels of neptunium too high and the empty ones too low, so the real gap may be much wider than r²SCAN's, as it was by 1.5 to 2 eV in our tests of three dioxides.", "With spin–orbit coupling a gap in r²SCAN+rVV10 is usually too narrow, so it needn't be nearer the real one than the gap without.", "r²SCAN+rVV10 can choose the wrong magnetic order, or give one to a crystal that really has none."], "caution": "The crystal's structure or ground state is in some doubt; see the notes after the results.", "structure": {"cell": {"a": 14.793, "b": 4.006, "c": 5.718, "beta": 112.56}, "sites": [["Np", "2a", 0, 0, 0], ["Sn", "4i", 0.3216, 0, 0.3484], ["F", "4i", 0.0992, 0, 0.4193], ["F", "4i", 0.1405, 0, 0.9688], ["F", "4i", 0.2863, 0, 0.676], ["F", "4i", 0.5048, 0, 0.7909]], "relaxed_in": "r²SCAN+rVV10", "starting_structure": "a calculated one from the Alexandria database"}, "values": {"sites": {"Np": {"Vzz_1e21_V_per_m2": null}, "Sn": {"Vzz_1e21_V_per_m2": -17.6, "asymmetry": 0.38}, "F1": {"Vzz_1e21_V_per_m2": -4.59, "asymmetry": 0.67, "Vzz_axis": "at 89° to its shortest bond (to Np)"}, "F2": {"Vzz_1e21_V_per_m2": 4.81, "asymmetry": 0.54, "Vzz_axis": "along a (towards a neighbouring Np)"}, "F3": {"Vzz_1e21_V_per_m2": 5.41, "asymmetry": 0.65, "Vzz_axis": "towards a neighbouring Sn"}, "F4": {"Vzz_1e21_V_per_m2": 3.79, "asymmetry": 0.39, "Vzz_axis": "along b"}}}, "ground_state": {"method": "r²SCAN+rVV10", "program": "dft", "energy_above_hull_meV_per_atom": 51, "magnetic_order": "ferromagnetic", "kind_of_order_is_decided_in_this_method": false}, "notes_on_the_results": {"notes": ["In 10²¹ V/m², Vzz comes out as −9.95 (asymmetry 0.34) at Np. That isn't given as a value, since the f shell may be partly filled, and this calculation can't be relied on for which of its orbitals are filled.", "By Löwdin's projections, F1's p orbital along the axis of Vzz holds 1.91 electrons, and the two across it 1.83 each on average; F2's p orbital along the axis of Vzz holds 1.78 electrons, and the two across it 1.87 each on average; F3's p orbital along the axis of Vzz holds 1.81 electrons, and the two across it 1.90 each on average. These counts move charge from anions to cations, so they compare only between sites with like neighbours, and to about 0.03 electron. In our tests an imbalance of under 0.2 electron followed the gradient poorly.", "The remaining notes are on the crystal's structure and ground state.", "The magnetic order is undecided, since the lowest states are too close to rank with confidence.", "The gap depends on the order: in r²SCAN+rVV10 and on the same k-points, another state, with opposed spins and no net moment, has a gap that is 0.08 eV wider."]}, "run_times": {"this_property": ["r²SCAN+rVV10 single point with electric field gradients (11 atoms, 360 k-points, spin-polarised): 27 s on 16 vCPUs (AMD EPYC).", "r²SCAN+rVV10 single point (11 atoms, 360 k-points, spin-polarised): 50 s on 16 vCPUs (Intel Xeon).", "Together these used 21 vCPU-minutes."]}}